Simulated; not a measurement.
{"material": "amorphous SiO₂/largely crystalline HfO₂ with an oxide layer of 50% B and 50% Mo", "family": "dipole layers between amorphous silica and largely crystalline hafnia", "design": {"dopant": "Mo", "codopant": "B", "share": 50}, "added_cations_1e14_per_cm2": {"B": 3.63, "Mo": 3.63}, "method": "Learned potentials made this structure. NEP89 quenched the two films, and PET-MAD relaxed them, and then, with every mass set to 25 u, melted the middle of the stack at 5000 K, held it at 3200 K for 4.5 ps, cooled it to 1400 K in 9 ps and then to 100 K, and relaxed it. r²SCAN at 500 eV (PAW, Γ point, dipole correction) then relaxed it for up to 12 steps, towards 0.12 eV/Å. Atoms tagged 0 stayed where the potentials put them, and those tagged 2 moved as one body. The undoped stacks' and crystalline oxides' values were calculated beforehand in the DFT code, with the same PAW files. A threshold shift is the vacuum step of a blank, which is the same stack with a layer of HfO₂, less this stack's.", "check_against_measurements": "This method missed its check: for six elements, differences between mean shifts were 0.32 V off, where 0.25 was allowed and predicting no change gives 0.44. That supports a large change's direction, and not its size. The other quantities are unchecked. No measured shift was compared for B. No measured shift was compared for Mo.", "limits": "There is no silicon channel, gate metal or fixed charge, and the layer was put at the interface by hand. The potentials have no explicit long-range electrostatics. PET-MAD's energies favour large dipoles more than r²SCAN's do, so it probably exaggerates differences between layers. The slab's free faces can set its gap. The melt's height is fixed by an assumed volume for each oxide, which the added thickness mostly repeats.", "note": "This is one small glass. Its step scatters from glass to glass by 0.6 to 1.2 V, depending on the layer, so only the mean of many is a prediction. A state's shares are as the DFT code divides it among the atoms, and another division would give other shares.", "zero_of_the_shifts": "The blank only adds HfO₂ to HfO₂, which should shift nothing, yet its vacuum step lies 0.26 ± 0.05 V from that of the stack with no layer, for an unknown cause. So the zero of these shifts is unsure by about that much, and those from the blank were mostly more negative than the measured ones. This layer's mean shift is negative from the blank and positive from the stack with no layer, so the calculation doesn't show which way it moves a threshold.", "threshold_shift_of_all_cells_V": {"mean": -0.224, "standard_error": 0.072, "cells": 122, "mean_from_the_stack_with_no_layer": 0.048}, "r2SCAN": {"vacuum_step_hafnia_less_silica_eV": -0.768, "slab_gap_eV": 2.066, "highest_filled_state_shares": {"O": 0.95, "Si": 0.0, "Hf": 0.05, "Mo": 0.0, "B": 0.0}, "lowest_empty_state_shares": {"O": 0.39, "Si": 0.0, "Hf": 0.05, "Mo": 0.56, "B": 0.0}, "threshold_shift_V": -0.855, "largest_force_left_eV_per_angstrom": 0.108, "dopants": {"B": {"effective_coordination_number": 2.96, "oxygen_bond_angstrom": 1.373, "share_of_its_oxygens_on_Si": 0.33, "share_of_its_oxygens_on_Hf": 0.58}, "Mo": {"effective_coordination_number": 4.56, "oxygen_bond_angstrom": 1.84, "share_of_its_oxygens_on_Si": 0.0, "share_of_its_oxygens_on_Hf": 0.74}}, "Si_O_Si_bridges": 45, "oxygens_on_one_Si": 6, "O_O_bonds": 0}, "structure_from_the_learned_potentials": {"cell_angstrom": [10.5, 10.5, 30.0], "elements": "O Si O Si O O O Si Si Si Si O O O O O O O Si O O O O O O O O Si Si O O O Si Si Si Si O O O O O Si O Si Si O O Si O O O Si Si Si O O Si O O O O O O O O O O Si Si O O Si O O O O Hf O Hf O Hf O O O O O O O Hf O O O O Hf O Hf Hf Hf Hf Hf O O O O O O O O Hf Hf O O O O O O O O Hf Hf O O Hf O Hf O O Hf O Hf O Hf O O Hf O Hf O Hf Hf O Hf O O O O Mo O O O O Mo O B O Mo O B O O B O Mo O O O O B O O", "tags": "11100011011101111000110011011101001011001111000111100000000100000100000112211211111112122112122122112222121111211122211212222222211211212212112211111111111111111111111111", "positions_angstrom": [[7.818, 6.21, 12.703], [3.547, 1.957, 12.244], [6.58, 2.415, 10.145], [8.991, 2.382, 6.532], [5.299, 9.043, 7.431], [9.316, 6.219, 5.446], [6.815, 10.083, 16.87], [9.315, 1.909, 11.334], [4.609, 7.704, 8.014], [1.85, 4.458, 13.044], [6.506, 2.555, 11.774], [1.756, 10.478, 10.455], [9.418, 9.768, 7.793], [9.804, 3.3, 10.679], [7.239, 5.429, 10.116], [3.072, 7.257, 11.806], [3.915, 5.296, 10.011], [3.86, 3.095, 8.319], [1.38, 1.75, 6.891], [6.755, 5.609, 5.438], [2.926, 3.26, 12.981], [4.52, 7.776, 9.617], [10.026, 8.776, 5.445], [5.055, 3.831, 6.179], [6.355, 4.106, 12.19], [8.786, 0.996, 10.08], [8.08, 2.36, 7.886], [4.199, 6.717, 10.785], [0.374, 4.466, 10.308], [0.02, 6.964, 12.527], [10.437, 7.407, 7.644], [7.985, 2.065, 12.293], [5.292, 5.45, 6.112], [2.692, 6.386, 6.463], [2.689, 0.958, 9.577], [8.342, 5.941, 9.072], [5.486, 6.531, 11.729], [9.848, 5.604, 9.718], [0.071, 2.704, 6.804], [8.96, 0.892, 5.827], [1.636, 4.036, 9.4], [1.296, 0.225, 11.989], [1.222, 4.854, 11.629], [10.135, 8.323, 11.734], [9.948, 10.167, 6.295], [8.339, 5.241, 7.631], [8.464, 3.611, 5.613], [7.54, 1.519, 9.165], [0.103, 1.332, 12.106], [0.606, 9.373, 12.493], [5.173, 1.83, 12.402], [4.161, 2.634, 6.797], [5.199, 0.071, 7.946], [8.218, 5.172, 6.012], [0.951, 0.298, 6.293], [2.693, 2.35, 6.125], [10.4, 7.28, 6.013], [2.547, 5.174, 7.556], [3.906, 0.121, 8.924], [10.273, 8.525, 10.122], [8.208, 7.57, 8.912], [5.4, 6.366, 7.479], [3.919, 6.022, 5.429], [6.625, 0.3, 8.654], [1.715, 1.569, 8.454], [3.258, 2.057, 10.644], [4.995, 1.237, 6.82], [9.597, 8.398, 8.643], [3.162, 4.442, 8.884], [3.12, 7.67, 7.357], [1.366, 6.71, 5.611], [6.758, 5.556, 11.656], [1.705, 4.381, 20.004], [1.83, 9.665, 24.567], [1.831, 6.167, 24.571], [5.848, 8.206, 15.554], [9.977, 4.506, 20.316], [1.828, 2.664, 24.568], [3.053, 6.813, 15.897], [7.928, 0.311, 20.468], [4.046, 0.573, 20.406], [0.679, 7.391, 18.325], [10.474, 2.63, 20.883], [5.2, 6.112, 20.975], [2.717, 5.738, 13.642], [4.235, 4.417, 22.558], [8.967, 0.367, 18.303], [9.485, 4.422, 22.557], [2.981, 7.915, 24.143], [5.575, 9.67, 20.943], [0.288, 9.65, 20.785], [9.488, 7.914, 22.558], [7.783, 6.613, 20.632], [2.978, 0.915, 24.14], [6.756, 0.917, 22.754], [4.775, 9.686, 16.735], [0.395, 9.665, 23.038], [5.646, 6.166, 23.042], [4.568, 7.943, 20.432], [1.238, 7.935, 20.182], [9.482, 0.921, 22.555], [1.51, 4.417, 22.753], [9.521, 9.669, 24.506], [9.519, 2.669, 24.508], [2.909, 6.766, 20.091], [9.523, 6.166, 24.513], [4.962, 0.034, 18.615], [0.281, 6.309, 20.941], [10.266, 6.188, 14.34], [1.89, 2.965, 18.478], [6.76, 4.418, 22.752], [6.563, 5.177, 18.631], [0.081, 4.077, 18.223], [2.964, 9.316, 20.316], [4.231, 0.916, 22.558], [7.082, 6.166, 24.571], [4.272, 9.668, 24.515], [3.78, 0.521, 15.772], [3.52, 4.88, 20.609], [8.227, 0.917, 24.139], [3.489, 8.241, 17.128], [4.272, 6.164, 24.511], [8.231, 7.916, 24.142], [1.515, 7.916, 22.752], [2.978, 4.414, 24.142], [7.079, 2.668, 24.569], [6.762, 7.915, 22.754], [5.642, 2.668, 23.041], [7.081, 9.665, 24.568], [7.037, 9.975, 18.97], [7.134, 6.664, 16.662], [5.643, 9.665, 23.042], [8.012, 3.648, 20.059], [6.535, 2.227, 18.223], [0.392, 2.667, 23.038], [9.239, 5.877, 18.747], [8.229, 4.417, 24.141], [1.506, 0.916, 22.751], [9.793, 0.812, 20.221], [0.394, 6.168, 23.042], [5.554, 2.401, 20.819], [7.896, 8.529, 16.199], [4.237, 7.922, 22.56], [4.269, 2.666, 24.51], [1.447, 0.501, 16.182], [2.798, 1.914, 19.885], [10.181, 0.678, 16.834], [0.587, 4.405, 14.054], [9.55, 1.99, 16.009], [3.24, 7.886, 14.17], [8.572, 7.611, 14.38], [7.521, 6.663, 18.968], [2.637, 0.706, 12.789], [8.229, 7.486, 13.046], [9.579, 9.67, 16.018], [6.323, 3.382, 19.429], [0.966, 6.946, 15.675], [2.667, 1.179, 16.215], [2.736, 2.405, 16.778], [8.301, 8.344, 18.231], [3.024, 7.031, 13.17], [9.511, 5.561, 16.184], [0.283, 5.801, 17.415], [4.442, 4.029, 19.149], [6.014, 8.002, 18.976], [0.576, 1.416, 18.486], [2.029, 5.244, 17.173], [5.916, 6.866, 16.044], [8.522, 8.455, 12.122], [4.893, 6.017, 15.937]]}, "structure_after_r2SCAN": {"cell_angstrom": [10.5, 10.5, 30.0], "elements": "O Si O Si O O O Si Si Si Si O O O O O O O Si O O O O O O O O Si Si O O O Si Si Si Si O O O O O Si O Si Si O O Si O O O Si Si Si O O Si O O O O O O O O O O Si Si O O Si O O O O Hf O Hf O Hf O O O O O O O Hf O O O O Hf O Hf Hf Hf Hf Hf O O O O O O O O Hf Hf O O O O O O O O Hf Hf O O Hf O Hf O O Hf O Hf O Hf O O Hf O Hf O Hf Hf O Hf O O O O Mo O O O O Mo O B O Mo O B O O B O Mo O O O O B O O", "tags": "11100011011101111000110011011101001011001111000111100000000100000100000112211211111112122112122122112222121111211122211212222222211211212212112211111111111111111111111111", "positions_angstrom": [[7.837, 6.224, 12.628], [3.553, 1.96, 12.242], [6.593, 2.412, 10.146], [8.991, 2.382, 6.532], [5.299, 9.043, 7.431], [9.316, 6.219, 5.446], [6.786, 10.184, 16.726], [9.319, 1.896, 11.332], [4.609, 7.704, 8.014], [1.858, 4.457, 13.049], [6.518, 2.546, 11.773], [1.764, 10.481, 10.457], [9.418, 9.768, 7.793], [9.802, 3.295, 10.691], [7.21, 5.427, 10.086], [3.046, 7.255, 11.76], [3.926, 5.294, 9.999], [3.86, 3.095, 8.319], [1.38, 1.75, 6.891], [6.755, 5.609, 5.438], [2.947, 3.267, 12.98], [4.534, 7.774, 9.614], [10.026, 8.776, 5.445], [5.055, 3.831, 6.179], [6.382, 4.099, 12.183], [8.797, 0.993, 10.07], [8.08, 2.36, 7.886], [4.195, 6.714, 10.774], [0.371, 4.462, 10.314], [0.005, 6.953, 12.494], [10.437, 7.407, 7.644], [7.989, 2.038, 12.293], [5.292, 5.45, 6.112], [2.692, 6.386, 6.463], [2.692, 0.961, 9.577], [8.342, 5.941, 9.072], [5.47, 6.512, 11.73], [9.837, 5.597, 9.73], [0.071, 2.704, 6.804], [8.96, 0.892, 5.827], [1.632, 4.041, 9.4], [1.306, 0.218, 11.992], [1.219, 4.838, 11.635], [10.158, 8.32, 11.704], [9.948, 10.167, 6.295], [8.339, 5.241, 7.631], [8.464, 3.611, 5.613], [7.546, 1.514, 9.163], [0.103, 1.314, 12.105], [0.624, 9.359, 12.481], [5.18, 1.829, 12.396], [4.161, 2.634, 6.797], [5.199, 0.071, 7.946], [8.218, 5.172, 6.012], [0.951, 0.298, 6.293], [2.693, 2.35, 6.125], [10.4, 7.28, 6.013], [2.547, 5.174, 7.556], [3.906, 0.121, 8.924], [10.313, 8.524, 10.095], [8.208, 7.57, 8.912], [5.4, 6.366, 7.479], [3.919, 6.022, 5.429], [6.625, 0.3, 8.654], [1.715, 1.569, 8.454], [3.259, 2.063, 10.643], [4.995, 1.237, 6.82], [9.597, 8.398, 8.643], [3.162, 4.442, 8.884], [3.12, 7.67, 7.357], [1.366, 6.71, 5.611], [6.75, 5.552, 11.631], [1.744, 4.476, 19.86], [1.859, 9.744, 24.425], [1.86, 6.246, 24.429], [5.811, 8.294, 15.422], [10.036, 4.579, 20.18], [1.858, 2.744, 24.425], [3.015, 6.865, 15.854], [7.936, 0.393, 20.325], [4.041, 0.646, 20.281], [0.706, 7.478, 18.195], [10.529, 2.693, 20.729], [5.224, 6.194, 20.827], [2.722, 5.749, 13.609], [4.264, 4.496, 22.416], [8.976, 0.466, 18.165], [9.514, 4.502, 22.414], [3.01, 7.995, 24.001], [5.586, 9.751, 20.79], [0.3, 9.728, 20.641], [9.518, 7.994, 22.416], [7.743, 6.78, 20.484], [3.007, 0.994, 23.998], [6.785, 0.997, 22.612], [4.744, 9.786, 16.6], [0.424, 9.744, 22.896], [5.675, 6.246, 22.9], [4.578, 8.018, 20.29], [1.263, 8.011, 20.068], [9.511, 1.001, 22.413], [1.539, 4.496, 22.611], [9.55, 9.748, 24.364], [9.548, 2.749, 24.365], [2.93, 6.838, 19.959], [9.552, 6.246, 24.371], [4.929, 0.115, 18.472], [0.31, 6.387, 20.806], [10.192, 6.146, 14.301], [1.88, 3.037, 18.348], [6.789, 4.497, 22.61], [6.666, 5.214, 18.499], [0.066, 4.137, 18.103], [2.97, 9.408, 20.199], [4.26, 0.996, 22.415], [7.111, 6.246, 24.428], [4.301, 9.747, 24.373], [3.714, 0.598, 15.643], [3.574, 4.935, 20.448], [8.256, 0.996, 23.997], [3.474, 8.326, 17.036], [4.301, 6.244, 24.369], [8.26, 7.995, 24.0], [1.544, 7.995, 22.609], [3.007, 4.494, 23.999], [7.108, 2.748, 24.426], [6.791, 7.994, 22.611], [5.671, 2.747, 22.899], [7.11, 9.745, 24.426], [7.034, 10.093, 18.821], [7.09, 6.764, 16.547], [5.672, 9.745, 22.9], [8.075, 3.701, 19.931], [6.605, 2.235, 18.122], [0.422, 2.746, 22.896], [9.27, 5.982, 18.669], [8.258, 4.496, 23.999], [1.536, 0.995, 22.609], [9.809, 0.884, 20.078], [0.424, 6.247, 22.9], [5.594, 2.49, 20.692], [7.868, 8.638, 16.065], [4.266, 8.002, 22.418], [4.298, 2.746, 24.368], [1.357, 0.749, 15.92], [2.872, 2.063, 19.761], [10.126, 0.803, 16.664], [0.6, 4.391, 14.059], [9.418, 2.124, 15.926], [3.162, 7.93, 14.107], [8.549, 7.644, 14.299], [7.512, 6.766, 18.821], [2.645, 0.711, 12.783], [8.239, 7.507, 12.966], [9.52, 9.804, 15.833], [6.389, 3.428, 19.298], [0.912, 6.966, 15.57], [2.621, 1.318, 16.048], [2.745, 2.522, 16.649], [8.306, 8.449, 18.076], [2.983, 7.048, 13.126], [9.444, 5.62, 16.135], [0.269, 5.889, 17.328], [4.547, 4.135, 18.996], [6.006, 8.084, 18.81], [0.621, 1.45, 18.326], [2.02, 5.314, 17.08], [5.88, 6.96, 15.92], [8.538, 8.472, 12.041], [4.859, 6.101, 15.815]]}, "run_times": ["melt and quench of 2 cells with the learned potential PET-MAD, 64 runs (170 atoms): 2,168 to 5,358 s each on 4 vCPUs (AMD EPYC, Intel Xeon).", "r²SCAN relaxation, 128 runs (170 atoms): 112 to 1,341 s each on 16 vCPUs (AMD EPYC, Intel Xeon).", "HSE06 single point, 4 runs (170 atoms): 652 to 922 s each on 16 vCPUs (AMD EPYC, Intel Xeon)."]}